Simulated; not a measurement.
{"formula": "Au2Sb", "space_group": "Cmcm", "property": "Bader charges", "method": {"name": "r²SCAN, with Bader's analysis of the density", "program": "our DFT code", "known_error": "In our tests on over 100 crystals, our DFT code's and VASP's mean charges of an element differed by 0.01 e in the median, and by about 0.3 e at most, in perchlorates, where our DFT code's match a calculation with all the electrons."}, "notes": ["Sites are numbered by element in the order of the structure's list, and are given only where an element's atoms differ by 0.05 e or more.", "A Bader charge is not an oxidation state: in a salt it's usually smaller, and in an alloy it also counts how the atoms share the space.", "Our own script averages the atoms' charges, and gives any maximum of the density on a bond between two like atoms of a non-metal or metalloid to those atoms.", "Electrons between the atoms, as in an electride, count as an atom's unless the density has a maximum there.", "The values leave out spin–orbit coupling."], "structure": {"cell": {"a": 3.727, "b": 11.815, "c": 5.676}, "sites": [["Au", "4a", 0, 0, 0], ["Au", "4c", 0, 0.3488, 0.25], ["Sb", "4c", 0, 0.6676, 0.25]], "relaxed_in": "r²SCAN", "starting_structure": "a calculated one from the Alexandria database"}, "values": {"mean_charges_e": {"Au": -0.31, "Sb": 0.62}, "charges_of_unlike_sites_e": {"Au1": -0.25, "Au2": -0.37}, "mean_basin_volumes_Å3": {"Au": 20.7, "Sb": 21.0}}, "ground_state": {"method": "r²SCAN", "program": "our DFT code", "energy_above_hull_meV_per_atom": 71, "magnetic_order": "none"}, "notes_on_the_results": {"notes": ["The remaining notes are on the crystal's structure and ground state.", "Another structure of this formula, one from Alexandria in space group Pnma, lies 31 meV per atom below the crystal."]}, "run_times": {"this_property": ["Our DFT code, r²SCAN single point with Bader charges (6 atoms, 756 k-points): 26 s on 4 vCPUs (AMD EPYC)."]}}